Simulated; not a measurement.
{"formula": "Li2GaVO4", "space_group": "P-1", "property": "magnetic ground state among collinear orders", "method": {"name": "r²SCAN+U (U = 1 eV on V)", "program": "dft", "known_error": "On oxides and halides with a U in our tests, it told rightly whether a magnet has a net moment or is an antiferromagnet in 158 of 184, missed measured ordered moments by 0.3 μB on average, and gave an order to 10 of 11 that really have none. Its competing phases and elements may have used any of our builds. Put on one zero, their energies agreed within 0.13 meV per atom in nine of ten, but about one magnetic run in fifty ended in another state."}, "notes": ["The moments are spins alone, and a site's is that within a sphere whose radius is about 0.4 of its atom's shortest bond.", "A label such as V1 counts that element's sites, in the structure's order.", "In our tests on oxides, the gap in r²SCAN with a U missed measured ones by 0.5 eV on average, and was about as often too wide as too narrow."], "caution": "Some of these results are doubtful; see the notes after them.", "structure": {"cell": {"a": 5.075, "b": 5.9, "c": 7.711, "alpha": 79.44, "beta": 71.3, "gamma": 89.74}, "sites": [["Li", "2i", 0.5004, 0.0807, 0.6679], ["Li", "2i", 0.4971, 0.2424, 0.0052], ["Li", "2i", 0.4991, 0.5919, 0.6667], ["Ga", "1a", 0, 0, 0], ["Ga", "2i", -0.003, 0.1619, 0.3334], ["V", "1c", 0, 0.5, 0], ["V", "2i", 0.0009, 0.6628, 0.3342], ["O", "2i", 0.2238, 0.1225, 0.5039], ["O", "2i", 0.2257, 0.9566, 0.1709], ["O", "2i", 0.2248, 0.2895, 0.841], ["O", "2i", 0.228, 0.7989, 0.8361], ["O", "2i", 0.225, 0.4491, 0.1739], ["O", "2i", 0.23, 0.6274, 0.5065]], "relaxed_in": "r²SCAN+U (U = 1 eV on V)", "starting_structure": "a calculated one from the Materials Project"}, "values": {"magnetic_order": "antiferromagnetic", "kind_of_order_is_decided_in_this_method": true, "net_moment_μB_per_formula_unit": 0.0, "site_moments_μB": {"V1": [1.54, -1.54], "V2": [1.52, -1.52]}, "list_of_orders": [{"order": "spins opposed in none of the V2–V2 pairs at 2.90 Å, all of the V1–V1 pairs at 5.07 Å and all of the V2–V2 pairs at 5.12 Å", "energy_meV_per_magnetic_atom": -3.6}, {"order": "spins opposed in none of the V2–V2 pairs at 2.90 Å, none of the V1–V1 pairs at 5.07 Å and all of the V2–V2 pairs at 5.12 Å", "energy_meV_per_magnetic_atom": -3.2}, {"order": "the ground state's order (spins opposed in all of the V2–V2 pairs at 2.90 Å, all of the V1–V1 pairs at 5.07 Å and none of the V2–V2 pairs at 5.12 Å)", "energy_meV_per_magnetic_atom": -1.3}, {"order": "parallel spins", "energy_meV_per_magnetic_atom": 0}]}, "ground_state": {"method": "r²SCAN+U", "program": "dft", "energy_above_hull_meV_per_atom": 33}, "notes_on_the_results": {"notes": ["By their coarse meshes of k-points, the list's energies can be several meV off.", "Spins are opposed in all of the V2–V2 pairs at 2.90 Å and in none of the V1–V2 pairs at 2.91 Å.", "This is the lowest state found from 18 collinear starts. The list's distances and energies, per V, are from rougher runs with fewer k-points, on the structure relaxed from parallel spins. With the two compared states relaxed and with the full k-points, this state lies 4.5 meV per V below parallel spins. The order that is lowest in the list ends 0.9 meV per V above this one. The list leaves out further states, from −1.0 up.", "The electrons with a U may settle in several states, and this is the lowest that a search found in this cell."]}}